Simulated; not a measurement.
{"formula": "CaYMgAl", "space_group": "F-43m", "property": "plasma frequency and Fermi velocity", "method": {"name": "r²SCAN", "program": "The DFT code and BoltzTraP2 26.3.1", "known_error": "In our tests on 28 metals, its plasma frequencies missed the measured ones by 13% in the median and were mostly too high, most of all in the magnets Fe and FeSn, at 1.7 and 2.6 times the measured."}, "notes": ["BoltzTraP2 interpolated the bands from 1140 irreducible k-points. The sums over the Fermi surface are at 300 K, without spin–orbit coupling. The plasma frequency is Drude's, unscreened. All electrons are taken to have one mean free path λ, which isn't calculated. Correlations that make electrons heavier are left out."], "structure": {"cell": {"a": 7.482}, "sites": [["Ca", "4a", 0, 0, 0], ["Y", "4b", 0.5, 0.5, 0.5], ["Mg", "4c", 0.25, 0.25, 0.25], ["Al", "4d", 0.75, 0.75, 0.75]], "relaxed_in": "r²SCAN", "starting_structure": "a calculated one from the Alexandria database"}, "values": {"plasma_frequency_eV": 2.8, "rms_fermi_velocity_1e5_m_per_s": 4.44, "resistivity_times_mean_free_path_1e-16_ohm_m2": 29.3}, "ground_state": {"method": "r²SCAN", "program": "dft", "energy_above_hull_meV_per_atom": 64, "magnetic_order": "none"}, "notes_on_the_results": {"notes": ["On their own k-mesh, these sums have 0.40 states per eV and atom at the Fermi level."]}, "run_times": {"this_property": ["r²SCAN single point with band energies, 8 runs (4 atoms, 432 k-points): from 6 s (bands at 35 k-points) to 16 s (bands at 320 k-points) on 4 vCPUs (AMD EPYC), summing to 98 s.", "r²SCAN single point with band energies (4 atoms, 432 k-points, bands at 1,140 k-points): 10 s on 16 vCPUs (AMD EPYC).", "BoltzTraP2, band interpolation and Boltzmann transport, 5 runs (4 atoms, 3 bands): from 4 s (73 irreducible k-points) to 18 s (1,140 irreducible k-points) on 4 vCPUs (AMD EPYC), summing to 39 s.", "Together these used 12 vCPU-minutes."]}}